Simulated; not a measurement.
{"formula": "PrFe4P12", "space_group": "Im-3", "property": "the elastic constants, and the bulk, shear and Young's moduli", "method": {"name": "small strains, starting from the crystal as relaxed in rev-vdW-DF2", "program": "VASP 6.6.1", "run_in": "rev-vdW-DF2", "as_run": ["VASP strained the relaxed crystal, in rev-vdW-DF2."], "in_general": "The cell is strained slightly along each independent direction, its atoms are relaxed, and the elastic constants are read from the stresses, in the ground state's own method and magnetic order. The moduli are Hill's means for a dense polycrystal at 0 K. They say how a perfect crystal gives at first, and nothing of when it yields or breaks. Our DFT code, VASP or ABINIT gives the forces and stresses, and our own scripts fit the constants to them. Outside our DFT code they also relax the atoms, and they correct VASP's stress for its cutoff.", "caveats": ["Our PAW files hold the 4f electrons of Pr in the core, as those of a trivalent ion, so its 4f moments and levels are left out unless a method treats that shell by name."]}, "notes": ["VASP strained the relaxed crystal, in rev-vdW-DF2."], "values": {"bulk_modulus_in_GPa": 159, "shear_modulus_in_GPa": 120, "Young's_modulus_in_GPa": 288}, "structure": {"cell": {"a": 7.806}, "sites": [["Pr", "2a", 0, 0, 0], ["Fe", "8c", 0.25, 0.25, 0.25], ["P", "24g", 0, 0.1521, 0.3526]], "relaxed_in": "rev-vdW-DF2", "starting_structure": "a measured one from the Crystallography Open Database"}, "notes_on_the_results": {"notes": ["Elastic constants in GPa (atoms relaxed under strains of about 2%): C₁₁ = 331, C₁₂ = 73.4, C₄₄ = 115.", "A polycrystal, by Hill's mean: bulk modulus 159 GPa, shear modulus 120 GPa, Young's modulus 288 GPa, Poisson's ratio 0.20."]}, "run_times": {"this_calculation": ["The learned potential PET-OMat, finite-difference Hessian to precondition DFT's relaxation, 2 runs (17 atoms): 12 to 13 s each on 4 vCPUs (AMD EPYC).", "VASP, rev-vdW-DF2 relaxation in a fixed cell for the elastic constants, 2 runs (17 atoms, 9×9×9 k-mesh, 3 steps): 12 to 16 min each on 32 vCPUs.", "Together these used 15 vCPU-hours."]}}